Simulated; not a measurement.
{"formula": "BiMnFeAmO6", "space_group": "P2_1", "property": "relaxed structure and formation energy", "method": {"name": "r²SCAN+U (U = 1.7 eV on Mn and 2.5 eV on Fe)", "program": "dft", "known_error": "On oxides and halides with a U in our tests, it missed measured formation enthalpies by 0.03 eV per atom and volumes by 1% on average."}, "notes": ["DFT took every step of the relaxation. No distortion of lower symmetry was looked for, except any that an order of spins or orbitals brings, so the crystal may be unstable against one.", "The values with spin–orbit coupling rest on a further run, with no atom moved and the spins started along c. All the others leave it out. With Pa to Cm we haven't tested the coupling's effect on the formation energy against measurement, and it can differ much between functionals and between programs.", "The hull is built from a list of measured and predicted phases of these elements, in the same method. Most of those were relaxed by a learned potential and then loosely by DFT, which in a few left the potential's cell as it was.", "The energies of the metals with a U, and of O₂, F₂ and Cl₂, each have a shift that is fitted to measured formation enthalpies.", "The density takes Am's mass number as 243.", "A label such as O1 counts that element's sites, in the structure's order.", "Our list of phases has no other structure of this formula, so none was compared.", "Nearly all the compounds of Am from which the hull is built are copies of like elements' compounds, so a missing competing phase is likelier than usual.", "A partly filled 5f shell has several states in r²SCAN, and a calculation can end in one that is up to 0.1 eV per atom above the lowest, with another gap and another ranking of the magnetic orders. In our tests against measurement, r²SCAN bound trivalent americium too weakly, by about 0.8 eV for each Am atom, and tetravalent by 0.4. So it can make americium divalent where it really isn't.", "The moments on americium are the spins alone, without the orbital moment. In trivalent americium, the usual kind, the orbital moment cancels the spin, so americium may really have no moment.", "Americium has no stable isotope, so this crystal is radioactive.", "With spin–orbit coupling a gap in r²SCAN+U is usually too narrow, so it needn't be nearer the real one than the gap without.", "r²SCAN+U can choose the wrong magnetic order, or give one to a crystal that really has none."], "caution": "Some of these results are doubtful; see the notes after them.", "values": {"formation_energy_eV_per_atom": -2.066, "energy_above_hull_meV_per_atom": 82, "band_gap_eV": 0.47, "gap_is_direct": false, "least_direct_gap_eV": 0.71, "density_g_per_cm3": 9.3, "volume_Å3_per_atom": 11.76, "magnetic_order": "ferrimagnetic", "kind_of_order_is_decided_in_this_method": true, "net_moment_μB_per_formula_unit": 1.0, "formation_energy_with_spin_orbit_eV_per_atom": -2.028, "band_gap_with_spin_orbit_eV": 0.0, "dimensions_of_bonding": 3, "is_polar": true, "nearest_neighbours_Å": {"Mn–O": 1.9, "Fe–O": 2.01, "Bi–O": 2.28, "Am–O": 2.33}, "neighbours": {"Bi": "8 O at 2.28 to 2.78 Å [1 more O at 3.22 Å]", "Mn": "6 O at 1.90 to 1.95 Å [MnO₆ octahedron]", "Fe": "6 O at 2.01 to 2.15 Å [FeO₆ octahedron, angles 87 to 94°]", "Am": "8 O at 2.33 to 2.67 Å [1 more O at 3.14 Å]", "O1 and O2": "1 Mn at 1.92 to 1.94 Å, 1 Fe at 2.14 to 2.15 Å, 2 Bi (1 at 2.36 to 2.37 and 1 at 2.71 to 2.78 Å) and 1 Am at 2.57 Å", "O3": "1 Mn at 1.90 Å, 1 Fe at 2.01 Å (Mn–O–Fe 153°) and 2 Am at 2.36 and 2.47 Å", "O4": "1 Mn at 1.95 Å, 1 Fe at 2.04 Å (Mn–O–Fe 150°) and 2 Bi at 2.28 and 2.45 Å", "O5 and O6": "1 Mn at 1.91 to 1.93 Å, 1 Fe at 2.14 to 2.15 Å, 2 Am (1 at 2.33 to 2.37 and 1 at 2.66 to 2.67 Å) and 1 Bi at 2.61 to 2.63 Å"}, "shortest_distances_of_other_pairs_Å": {"Mn–Am": 3.17, "Bi–Fe": 3.18, "Fe–Am": 3.18, "Bi–Mn": 3.18, "Mn–Fe": 3.8, "Am–Am": 3.85, "Bi–Am": 3.87, "Bi–Bi": 3.89}, "lowest_mixture_of_other_formulas": [{"formula": "Fe5Am3O12", "space_group": "Ia-3d", "share_of_atoms": 0.4, "formation_energy_eV_per_atom": -2.369, "structure_is_by_analogy": true}, {"formula": "Bi2O3", "space_group": "P2_1/c", "share_of_atoms": 0.25, "formation_energy_eV_per_atom": -1.373, "structure_is_from": "the Materials Project"}, {"formula": "Mn3O4", "space_group": "I4_1/amd", "share_of_atoms": 0.233, "formation_energy_eV_per_atom": -2.061}, {"formula": "AmO2", "space_group": "Fm-3m", "share_of_atoms": 0.065, "formation_energy_eV_per_atom": -3.191}, {"formula": "Am11O20", "space_group": "P-1", "share_of_atoms": 0.052, "formation_energy_eV_per_atom": -3.272, "structure_is_by_analogy": true}], "energy_above_that_mixture_meV_per_atom": 82}, "structure": {"cell": {"a": 5.429, "b": 5.668, "c": 7.644, "beta": 89.22}, "sites": [["Bi", "2a", 0.2452, 0, 0.0009], ["Mn", "2a", 0.2519, 0.447, 0.2532], ["Fe", "2a", 0.248, 0.4468, 0.7501], ["Am", "2a", 0.2601, 0.8951, 0.5003], ["O", "2a", 0.0438, 0.7693, 0.787], ["O", "2a", 0.0788, 0.7403, 0.2135], ["O", "2a", 0.1676, 0.4686, 0.4952], ["O", "2a", 0.3424, 0.422, 0.0065], ["O", "2a", 0.4326, 0.16, 0.2933], ["O", "2a", 0.4568, 0.1286, 0.7072]], "relaxed_in": "r²SCAN+U (U = 1.7 eV on Mn and 2.5 eV on Fe)", "before_relaxation": {"source": "a guess, made by putting other elements into another crystal's structure, with its cell estimated from like compounds, by learned potentials and a fit to DFT's volumes", "left_out_as_compressed": true, "compared_with": "the relaxed cell, which is over 3% larger"}}, "notes_on_the_results": {"notes": ["Through its 8 O, Bi shares faces with 1 Mn and 1 Fe, edges with 2 Bi, 2 Mn, 2 Fe and 2 Am, and corners with 2 Bi, 1 Mn, 1 Fe and 4 Am. Through its 6 O, Mn shares faces with 1 Bi and 1 Am, edges with 2 Bi and 2 Am, and corners with 1 Bi, 6 Fe and 1 Am. Through its 6 O, Fe shares faces with 1 Bi and 1 Am, edges with 2 Bi and 2 Am, and corners with 1 Bi, 6 Mn and 1 Am. Through its 8 O, Am shares faces with 1 Mn and 1 Fe, edges with 2 Bi, 2 Mn, 2 Fe and 2 Am, and corners with 4 Bi, 1 Mn, 1 Fe and 2 Am.", "The formation energy is relative to rhombohedral Bi, Mn's fitted energy, Fe's fitted energy, distorted double hcp Am (antiferromagnetic in r²SCAN, unlike the real metal) and O₂'s fitted energy.", "Against the structure on which the magnetic orders were first compared, the lowest one's relaxation strains the crystal by up to 2.3% and shifts atoms by up to 0.05 Å.", "Occupations of the d shells' natural orbitals, out of 1 for each spin, with U = 2.5 eV on Fe and 1.7 eV on Mn: Mn, majority 0.99 × 3, 0.53 × 2 and minority 0.30, 0.28, 0.13, 0.12 × 2; Fe, majority 1.00 × 2, 0.99, 0.97, 0.96 and minority 0.96, 0.15, 0.10, 0.05 × 2.", "The electrons with a U may settle in several states, and this is the lowest that a search found in this cell.", "The band gap runs from the top of the valence bands at Γ in the minority spin to the bottom of the conduction bands at Γ in the other. The least direct gap within one spin lies at a point near k = (0.5, 0.27, 0.01). r²SCAN puts the filled 5f levels of americium too high and the empty ones too low, so the real gap may be much wider than r²SCAN's, as it was by 1.5 to 2 eV in our tests of three dioxides. Here k is in the reciprocal axes of the conventional cell.", "With spin–orbit coupling any gap is at most 0.02 eV."]}, "run_times": {"relaxation_and_ground_state": ["r²SCAN+U single point, 9 runs (20 atoms, spin-polarised): from 65 s to 4.4 min (both of those: 24 k-points, light settings) on 4 vCPUs (Intel Xeon), summing to 21 min.", "r²SCAN+U single point, 49 runs (spin-polarised): from 59 s (40 atoms, 45 k-points, light settings) to 10 min (20 atoms, 168 k-points) on 16 vCPUs, summing to 4.1 h.", "r²SCAN+U search for the lowest filling of the orbitals, 2 runs (20 atoms, 12 k-points, spin-polarised, light settings): 2.8 to 4.9 min each on 4 vCPUs (Intel Xeon).", "r²SCAN+U relaxation, 3 runs (spin-polarised): from 18 min (20 atoms, 90 k-points, 12 steps) to 86 min (40 atoms, 50 k-points, 17 steps) on 16 vCPUs (Intel Xeon), summing to 2.3 h.", "r²SCAN+U relaxation (40 atoms, 48 k-points, spin-polarised, 10 steps): 33 min on 32 vCPUs (Intel Xeon).", "r²SCAN+U relaxation, with its SCF unconverged (40 atoms, 48 k-points, spin-polarised): 6.0 min on 16 vCPUs (Intel Xeon).", "r²SCAN+U single point with band energies, 3 runs (20 atoms, spin-polarised): from 90 s (60 k-points, bands at 19 k-points) to 3.4 min (168 k-points, bands at 166 k-points) on 16 vCPUs (Intel Xeon), summing to 7.5 min.", "r²SCAN+U+SOC single point with band energies (20 atoms, 60 k-points, bands at 19 k-points): 9.3 min on 16 vCPUs (Intel Xeon).", "Together these used 127 vCPU-hours."]}}